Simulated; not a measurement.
{"property": "hyperfine couplings of a paramagnetic defect, as ESR and ENDOR would see them", "host": "4H-SiC", "formula": "SiC", "defect": "Ga on a site of Si next to Mg on a site of Si", "symbol": "Ga_Si–Mg_Si", "charge": -1, "spin_S": "1", "lies_on": "the hexagonal site of Si and the quasi-cubic site of Si", "method": "Every coupling is calculated by DFT, and not measured, in the plane-wave PAW program VASP 6.6.1 (a patched build), with the tensors as in Szász, Hornos, Marsman and Gali (Phys. Rev. B 88, 075202). Each is under its method's name: the screened hybrid HSE06; DD-PBE0, an unscreened hybrid with a share of 1/ε∞ = 0.151 of exact exchange (with ε∞ from r²SCAN in our DFT code); the meta-GGA r²SCAN; or the GGA PBEsol. With less exact exchange a trapped carrier tends to spread further. The cell has 160 sites, on r²SCAN's lattice from our DFT code, with the Γ point alone, a cutoff of 405 eV and the PAW files C, Ga_d_GW, Mg_pv and Si_GW. The starting structure and the spin came from an earlier search over sites, shapes and spins, in r²SCAN and HSE06 in our DFT code. HSE06 relaxed it at that spin, aiming at forces under 0.05 eV/Å. Each method was then made self-consistent at that one structure and spin, from HSE06's orbitals. To show the one k-point's error, which is probably smaller in the hybrids, PBEsol was also run on a 2×2×2 Monkhorst–Pack mesh. The contact term includes VASP's perturbative term for the core's polarisation at C, which VASP finds with a GGA's potential in every method. It leaves out the frozen core's polarisation at Ga, Mg and Si. The calculation is scalar-relativistic, with no spin–orbit coupling, and so has no g shift and no orbital term. It has no vibrations either. Nuclear spins, moments and abundances are from EasySpin's table, after Stone (IAEA INDC(NDS)-0658 and 0650).", "lab_check": "For nuclei other than transition-metal guests' own, the method passed its check against 73 measured couplings of 45 centres: HSE06's median error in a coupling's size was 7%, with 65 within 30%. DD-PBE0's was 7%, r²SCAN's 10% and PBEsol's 19%. HSE06's median error in 16 measured quadrupole couplings' sizes was 8%, and 58 of 71 centres had the point group of their source's model. Signs weren't checked, and many of the measured values were read from abstracts or from others' tables. Another 8 measured centres have no finished calculation.", "known_error": "In tests in HSE06 on a few centres, the largest coupling of the atom with the most spin changed by up to 7% in a cell twice as large (5 centres, in SiC, AlN, Si₃N₄ and HfO₂), by up to 3% with a higher cutoff and finer grids (9 centres), and by under 1% when relaxed further (10). In the first two of those tests, weaker couplings changed by up to 11% and 6%. All of those were at the Γ point. For five more centres in smaller cells of InGaZnO₄, In₂O₃ and ZnO, three of them at a mean-value point, the higher cutoff and finer grids changed none by over 4%. In narrower gaps the spin reaches further, and the errors are larger: for Se⁺ in Si, in PBEsol, 512 sites on a mesh changed the nearest Si's coupling by about 20%, and a weaker one by over a factor of two. Each PAW file was tested on a few small radicals or free ions, against all-electron X2C in PySCF in the same functional, with the coupling's operator by our own code. Each isotope below has VASP's error in a for the worst test with s-like spin, and for the worst with pure p or d spin, whose a comes from polarisation alone, where there was such a test. Those errors are percentages of the all-electron HSE06 value, and a positive one lies on the side away from zero. With p or d spin, much of r²SCAN's and PBEsol's difference from HSE06 in a is this error in the core's treatment, so b and the atoms' spins compare the functionals more fairly. The field gradients weren't tested in that way. Quadrupole couplings of B, Zn, Ga, Ge and In may be somewhat off. Searching 61 defects again, with three times the random moves, found a lower state at 7 of their 183 stable charges (4%).", "definitions": "Couplings are for H = S·A·I, with the state's whole spin S, and include the sign of the isotope's magnetic moment. The isotropic part a is the contact term. The axial part b is half of the dipolar principal value of largest size, so an axial tensor has a + 2b along its axis and a − b across it. At g = 2, 28.0 MHz splits a line by 1 mT. Vzz is the electric field gradient's principal value of largest size, and η is |Vxx − Vyy|/|Vzz|. In the methods other than HSE06, b and Vzz are from the principal values whose axes lie nearest to HSE06's. An atom's spin is the net spin, in electrons, of all the space that is nearer to it than to any other atom, so a vacancy's is shared among its neighbours. The parts by angular momentum are those within its PAW sphere, which misses much of a diffuse orbital and can take in some of a neighbour's. Places are in Å from the defect's middle. They and the axes are in the Cartesian frame of the primitive cell below. A small v is a vacancy.", "notes": ["Another state, with Sz = 0, was relaxed too, and in HSE06 lies 0.01 eV above this one, which is too close to tell which is the ground state. That one has opposed spins, and so is a mixture of spin states, whose own energies usually lie further apart."], "structure_in_HSE06": {"in_words": "One Mg lies on a 4-fold site of Si, with 4 C at 2.06 to 2.16 Å. One Ga lies on a 4-fold site of Si, with 4 C at 1.98 to 1.99 Å. Those two atoms are 3.07 Å apart.", "atoms_as_element_x_y_z_spin": ["Mg -0.01 0.89 1.25 0.11", "Ga 0.01 -0.89 -1.25 0.00", "C 0.02 -1.15 0.71 0.57", "C 0.01 1.00 -1.87 0.05", "C 1.65 -1.83 -1.89 0.03", "C -1.63 -1.83 -1.89 0.02", "C -1.69 1.87 0.59 0.11", "C 0.03 0.87 3.35 0.09", "C 1.78 1.91 0.58 0.53"]}, "spin_on_all_atoms_by_element": {"HSE06": {"C": 1.83, "Ga": 0.0, "Mg": 0.11, "Si": 0.06}, "DD-PBE0": {"C": 1.82, "Ga": 0.01, "Mg": 0.1, "Si": 0.08}, "r²SCAN": {"C": 1.85, "Ga": 0.0, "Mg": 0.1, "Si": 0.05}, "PBEsol": {"C": 1.77, "Ga": 0.01, "Mg": 0.09, "Si": 0.13}, "PBEsol on the mesh": {"C": 1.76, "Ga": 0.01, "Mg": 0.1, "Si": 0.13}}, "isotopes": {"⁶⁹Ga": {"I": "3/2", "γ/2π_MHz/T": 10.248, "Q_barn": 0.171, "natural_abundance_percent": 60.108, "tests_on_radicals": {"with s-like spin": {"all_electron_a_in_HSE06_MHz": 1783, "VASP's_error_percent": {"HSE06": -1, "r²SCAN": -3, "PBEsol": 0}}, "with pure p spin": {"all_electron_a_in_HSE06_MHz": -310, "VASP's_error_percent": {"HSE06": 22, "r²SCAN": 31, "PBEsol": 5}}, "VASP's_error_in_b_in_HSE06_percent": -2}}, "²⁵Mg": {"I": "5/2", "γ/2π_MHz/T": -2.608, "Q_barn": 0.199, "natural_abundance_percent": 10.0, "tests_on_radicals": {"with s-like spin": {"all_electron_a_in_HSE06_MHz": -177, "VASP's_error_percent": {"HSE06": 0, "r²SCAN": -6, "PBEsol": 0}}, "VASP's_error_in_b_in_HSE06_percent": 1}}, "¹³C": {"I": "1/2", "γ/2π_MHz/T": 10.708, "natural_abundance_percent": 1.07, "tests_on_radicals": {"with s-like spin": {"all_electron_a_in_HSE06_MHz": 288, "VASP's_error_percent": {"HSE06": 1, "r²SCAN": 9, "PBEsol": 5}}, "with pure p spin": {"all_electron_a_in_HSE06_MHz": 83.2, "VASP's_error_percent": {"HSE06": 5, "r²SCAN": 40, "PBEsol": 19}}, "VASP's_error_in_b_in_HSE06_percent": 3}}, "²⁹Si": {"I": "1/2", "γ/2π_MHz/T": -8.465, "natural_abundance_percent": 4.6832, "tests_on_radicals": {"with s-like spin": {"all_electron_a_in_HSE06_MHz": -416, "VASP's_error_percent": {"HSE06": 1, "r²SCAN": -5, "PBEsol": 2}}, "with pure p spin": {"all_electron_a_in_HSE06_MHz": -145, "VASP's_error_percent": {"HSE06": 3, "r²SCAN": -15, "PBEsol": 8}}, "VASP's_error_in_b_in_HSE06_percent": -1}}}, "about_the_shells": "No symmetry was imposed on the runs. The approximate point group has those of the crystal's operations that keep the nearby atoms within 0.07 Å (0.2 Å in a flexible network, if its bonds match), and the main spins and their couplings within 15%, in HSE06 or on a mesh if one was run. Spins and tensors are averaged over it, since the supercell and its k-point often have less symmetry than the defect. Where they split like nuclei by more than that, the group found is too low. A shell is the nuclei of one element that lie about as far from the defect's middle and whose principal values match within about 5% of the largest, by symmetry or by chance. Its values are their mean, and its place, neighbours and axis are those of one of them. Only the defect's own atoms, those with the most spin and the most strongly coupled are given, and none that lies nearly as close to the defect's image in the next cell. The values are for one frozen structure, whose spin can be gathered on fewer atoms than ESR finds. A real centre that hops or tunnels between like distortions shows their average, and one on another of the host's sites may differ.", "approximate_point_group": "C1", "shells": [{"nucleus": "⁶⁹Ga", "count": 1, "role": "the defect's own", "place_Å": "0.01 -0.89 -1.25", "from_the_nearest_atom_with_the_most_spin_Å": 1.98, "neighbours": "4 C at 1.98 to 1.99 Å", "spin_on_each_atom": {"HSE06": 0.003, "DD-PBE0": 0.005, "r²SCAN": 0.003, "PBEsol": 0.01, "PBEsol on the mesh": 0.013}, "spin_in_its_sphere_in_HSE06": {"s": -0.005, "p": -0.002, "d": 0.014}, "isotropic_a_MHz": {"HSE06": -48.2, "DD-PBE0": -44.8, "r²SCAN": -48.5, "PBEsol": -35.2, "PBEsol on the mesh": -34.6}, "axial_b_MHz": {"HSE06": 2.61, "DD-PBE0": 2.37, "r²SCAN": 2.24, "PBEsol": 1.57, "PBEsol on the mesh": 2.4}, "principal_values_in_HSE06_MHz": [-51.9, -49.6, -42.9], "axis_of_b_in_HSE06": "-0.05 -0.04 1.00", "quadrupole_coupling_eQVzz/h_MHz": {"HSE06": 8.02, "DD-PBE0": 7.42, "r²SCAN": 7.28, "PBEsol": 6.38, "PBEsol on the mesh": 7.34}, "η_in_HSE06": 0.7}, {"nucleus": "²⁵Mg", "count": 1, "role": "the defect's own", "place_Å": "-0.01 0.89 1.25", "from_the_nearest_atom_with_the_most_spin_Å": 2.11, "neighbours": "4 C at 2.06 to 2.16 Å", "spin_on_each_atom": {"HSE06": 0.108, "DD-PBE0": 0.102, "r²SCAN": 0.102, "PBEsol": 0.089, "PBEsol on the mesh": 0.096}, "spin_in_its_sphere_in_HSE06": {"s": -0.004, "p": 0.036, "d": 0.013}, "isotropic_a_MHz": {"HSE06": 5.24, "DD-PBE0": 4.83, "r²SCAN": 3.09, "PBEsol": 1.97, "PBEsol on the mesh": 1.5}, "axial_b_MHz": {"HSE06": 1.83, "DD-PBE0": 1.69, "r²SCAN": 1.69, "PBEsol": 1.35, "PBEsol on the mesh": 1.37}, "principal_values_in_HSE06_MHz": [8.89, 3.93, 2.89], "axis_of_b_in_HSE06": "0.43 -0.19 0.88", "quadrupole_coupling_eQVzz/h_MHz": {"HSE06": -13.9, "DD-PBE0": -12.7, "r²SCAN": -12.3, "PBEsol": -9.75, "PBEsol on the mesh": -10.5}, "η_in_HSE06": 0.43}, {"nucleus": "¹³C", "count": 1, "role": "the one with the most spin in HSE06", "place_Å": "0.02 -1.15 0.71", "neighbours": "2 Si at 1.81 to 1.82 Å, 1 Ga at 1.98 Å and 1 Mg at 2.11 Å", "spin_on_each_atom": {"HSE06": 0.567, "DD-PBE0": 0.531, "r²SCAN": 0.542, "PBEsol": 0.448, "PBEsol on the mesh": 0.454}, "spin_in_its_sphere_in_HSE06": {"s": 0.017, "p": 0.305}, "isotropic_a_MHz": {"HSE06": 23.1, "DD-PBE0": 19.3, "r²SCAN": 42.5, "PBEsol": 15.3, "PBEsol on the mesh": 15.5}, "core's_part_of_a_in_HSE06_MHz": -31.2, "axial_b_MHz": {"HSE06": 26.3, "DD-PBE0": 24.7, "r²SCAN": 25.9, "PBEsol": 19.9, "PBEsol on the mesh": 20.4}, "principal_values_in_HSE06_MHz": [75.7, -4.06, -2.47], "axis_of_b_in_HSE06": "-0.03 0.90 0.44"}, {"nucleus": "¹³C", "count": 1, "place_Å": "1.78 1.91 0.58", "from_the_nearest_atom_with_the_most_spin_Å": 3.53, "neighbours": "3 Si at 1.85 to 1.87 Å and 1 Mg at 2.16 Å", "spin_on_each_atom": {"HSE06": 0.528, "DD-PBE0": 0.474, "r²SCAN": 0.468, "PBEsol": 0.344, "PBEsol on the mesh": 0.37}, "spin_in_its_sphere_in_HSE06": {"s": 0.016, "p": 0.281}, "isotropic_a_MHz": {"HSE06": 22.0, "DD-PBE0": 17.6, "r²SCAN": 34.7, "PBEsol": 11.4, "PBEsol on the mesh": 12.4}, "core's_part_of_a_in_HSE06_MHz": -28.8, "axial_b_MHz": {"HSE06": 24.8, "DD-PBE0": 22.5, "r²SCAN": 22.7, "PBEsol": 15.9, "PBEsol on the mesh": 17.1}, "principal_values_in_HSE06_MHz": [71.7, -3.17, -2.56], "axis_of_b_in_HSE06": "0.83 0.46 -0.31"}, {"nucleus": "²⁹Si", "count": 1, "place_Å": "1.59 -1.81 1.34", "from_the_nearest_atom_with_the_most_spin_Å": 1.81, "neighbours": "4 C at 1.81 to 1.89 Å", "spin_on_each_atom": {"HSE06": 0.004, "DD-PBE0": 0.006, "r²SCAN": 0.002, "PBEsol": 0.011, "PBEsol on the mesh": 0.01}, "spin_in_its_sphere_in_HSE06": {"s": -0.004, "p": -0.007, "d": 0.011}, "isotropic_a_MHz": {"HSE06": 16.6, "DD-PBE0": 14.7, "r²SCAN": 15.3, "PBEsol": 10.7, "PBEsol on the mesh": 9.93}, "axial_b_MHz": {"HSE06": -0.39, "DD-PBE0": -0.43, "r²SCAN": -0.39, "PBEsol": -0.47, "PBEsol on the mesh": -0.28}, "principal_values_in_HSE06_MHz": [17.4, 16.6, 15.8]}, {"nucleus": "¹³C", "count": 1, "place_Å": "0.03 0.87 3.35", "from_the_nearest_atom_with_the_most_spin_Å": 3.33, "neighbours": "3 Si at 1.82 to 1.84 Å and 1 Mg at 2.10 Å", "spin_on_each_atom": {"HSE06": 0.091, "DD-PBE0": 0.089, "r²SCAN": 0.087, "PBEsol": 0.08, "PBEsol on the mesh": 0.109}, "spin_in_its_sphere_in_HSE06": {"s": 0.004, "p": 0.051}, "isotropic_a_MHz": {"PBEsol": 4.5, "PBEsol on the mesh": 7.32}, "core's_part_of_a_in_HSE06_MHz": -5.21, "axial_b_MHz": {"HSE06": 4.29, "DD-PBE0": 4.11, "r²SCAN": 4.06, "PBEsol": 3.36, "PBEsol on the mesh": 4.7}, "principal_values_in_HSE06_MHz": [16.9, 4.54, 3.44], "axis_of_b_in_HSE06": "-0.21 0.12 0.97"}, {"nucleus": "²⁹Si", "count": 1, "place_Å": "3.13 0.87 1.32", "from_the_nearest_atom_with_the_most_spin_Å": 3.76, "neighbours": "4 C at 1.85 to 1.89 Å", "spin_on_each_atom": {"HSE06": 0.002, "DD-PBE0": 0.004, "r²SCAN": 0.001, "PBEsol": 0.007, "PBEsol on the mesh": 0.007}, "spin_in_its_sphere_in_HSE06": {"s": -0.003, "p": -0.006, "d": 0.01}, "isotropic_a_MHz": {"HSE06": 15.0, "DD-PBE0": 12.9, "r²SCAN": 13.2, "PBEsol": 8.42, "PBEsol on the mesh": 8.3}, "axial_b_MHz": {"HSE06": 0.33, "DD-PBE0": 0.27, "r²SCAN": 0.36, "PBEsol": 0.09, "PBEsol on the mesh": 0.11}, "principal_values_in_HSE06_MHz": [15.6, 15.0, 14.3]}, {"nucleus": "²⁹Si", "count": 1, "place_Å": "1.55 3.59 1.31", "from_the_nearest_atom_with_the_most_spin_Å": 5.02, "neighbours": "4 C at 1.85 to 1.89 Å", "spin_on_each_atom": {"HSE06": 0.001, "DD-PBE0": 0.003, "r²SCAN": 0.0, "PBEsol": 0.007, "PBEsol on the mesh": 0.007}, "spin_in_its_sphere_in_HSE06": {"s": -0.003, "p": -0.007, "d": 0.009}, "isotropic_a_MHz": {"HSE06": 14.4, "DD-PBE0": 12.4, "r²SCAN": 12.8, "PBEsol": 8.0, "PBEsol on the mesh": 7.81}, "axial_b_MHz": {"HSE06": 0.25, "DD-PBE0": 0.18, "r²SCAN": 0.26, "PBEsol": 0.04, "PBEsol on the mesh": 0.07}, "principal_values_in_HSE06_MHz": [14.9, 14.3, 14.1], "axis_of_b_in_HSE06": "0.88 0.11 -0.46"}], "zero_field_splitting": {"about": "It's for H = D(Sz² − S(S+1)/3) + E(Sx² − Sy²), and has only the electrons' magnetic dipole interaction, in one spin-polarised determinant. That leaves out spin–orbit coupling, which matters beside heavier atoms, or where two spins share one atom or a diatomic. It isn't corrected for spin contamination, which can change it by tens of per cent. A D or an E under about 150 MHz can be wholly the supercell's, and where E is near D/3, D's sign means little. Unless symmetry makes it zero, a small E beside a large D is rough, and is given only as a bound. It missed its check against 8 measured centres in diamond, SiC and h-BN: HSE06's median error in D's size was 42%, with 6 too large, and PBEsol's was 23%.", "D_MHz": {"HSE06": -1751, "DD-PBE0": -1506, "r²SCAN": -1634, "PBEsol": 1186}, "axis_in_HSE06": "0.45 0.89 0.04"}, "agreement_between_methods": {"about": "Each is against HSE06. The overlap is 1 − Σ|s − s′|/Σ(|s| + |s′|) over all atoms, and is 1 where their spins are the same. The counts and the mean are over the shells above that have a principal value of 5 MHz or more in HSE06, and the mean is of the changes' sizes, in the principal value whose axis lies nearest to that of HSE06's largest.", "DD-PBE0": {"overlap_of_the_atoms'_spins": 0.95, "shells_with_the_same_sign_of_a": "8 of 8", "same_strongest_shell": true, "mean_change_in_the_largest_principal_value_percent": 11}, "r²SCAN": {"overlap_of_the_atoms'_spins": 0.95, "shells_with_the_same_sign_of_a": "8 of 8", "same_strongest_shell": true, "mean_change_in_the_largest_principal_value_percent": 12}, "PBEsol": {"overlap_of_the_atoms'_spins": 0.83, "shells_with_the_same_sign_of_a": "8 of 8", "same_strongest_shell": true, "mean_change_in_the_largest_principal_value_percent": 37}}, "host_crystal": {"space_group": "P6_3mc", "primitive_cell_Å": ["3.0779 0.0000 0.0000", "-1.5390 2.6655 0.0000", "0.0000 0.0000 10.0772"], "supercell_matrix": [[0, 4, 0], [2, -1, -1], [-5, -2, 0]], "nearest_image_Å": 12.3}, "run_times": ["a rough start in PBEsol or PBEsol+U, an HSE06 relaxation, and the couplings in HSE06 and then in the three other methods, and in PBEsol on a mesh, in VASP (160 atoms): 3,497 s on 16 vCPUs (AMD EPYC).", "a rough start in PBEsol or PBEsol+U and an HSE06 relaxation of the other state, in VASP (160 atoms): 1,330 s on 16 vCPUs (Intel Xeon)."]}